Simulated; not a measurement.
{"formula": "Na3U3NpN8", "space_group": "R-3m", "property": "refractive index and optical absorption", "method": {"name": "r²SCAN by independent particles, moved to HSE06's gap, without excitons, local fields, phonons or spin–orbit coupling", "program": "dft", "known_error": "We have no test on magnets, and in our tests on 54 other crystals with direct gaps over 1.2 eV, it missed the refractive index measured below the gap by 3% on average."}, "notes": ["Spin–orbit coupling, which is left out, splits a partly filled f shell, and may change the gap and this spectrum markedly.", "The onsets share the error of HSE06's gap. We have no test on such magnets, and in our tests on four magnetic dioxides of actinides HSE06 missed the measured gap by 0.3 eV on average.", "Coordinates of k are in the reciprocal axes of the conventional cell.", "The remaining notes are on the crystal's structure and ground state.", "A partly filled 5f shell has several states in r²SCAN, and a calculation can end in one that is up to 0.1 eV per atom above the lowest, with another gap and another ranking of the magnetic orders. In our tests against measurement, r²SCAN bound U₂N₃ too strongly, by 0.12 to 0.15 eV per atom, though it had UN's formation energy right.", "The ground state's moments on uranium and neptunium are the spins alone, without the orbital moments that spin–orbit coupling brings. The real moments on uranium and neptunium, and their order, may be quite different, or they may vanish.", "r²SCAN puts the filled 5f levels of uranium and neptunium too high and the empty ones too low, so the real gap may be much wider than r²SCAN's.", "The ground state's two gaps alone don't show whether spin–orbit coupling has inverted the bands.", "With spin–orbit coupling a gap in r²SCAN is usually too narrow, unless the bands are inverted, so it needn't be nearer the real one than the gap without.", "r²SCAN can choose the wrong magnetic order, or give one to a crystal that really has none."], "caution": "Some of these results are doubtful; see the notes after them.", "structure": {"cell": {"a": 7.003, "c": 16.891}, "sites": [["Na", "9d", 0.5, 0, 0.5], ["U", "9e", 0.5, 0, 0], ["Np", "3a", 0, 0, 0], ["N", "6c", 0, 0, 0.2724], ["N", "18h", 0.1603, 0.8397, 0.0574]], "relaxed_in": "r²SCAN", "starting_structure": "a calculated one from the Alexandria database"}, "values": {"refractive_index_at_long_wavelengths": 2.43, "electronic_permittivity": 5.89, "refractive_index_at_589_nm": 2.56, "refractive_index_at_589_nm_by_polarisation": {"across c": 2.75, "along c": 2.13}, "birefringence_at_long_wavelengths": 0.544, "birefringence_at_589_nm": 0.631, "abbe_number": null, "onset_of_direct_absorption_at_1_per_μm_eV": 2.56, "onset_above_band_gap_eV": 0.35, "onset_of_direct_absorption_at_10_per_μm_eV": 4.19, "direct_absorption_at_589_nm_per_μm": 0, "efficiency_of_an_ideal_solar_cell_0.5_μm_thick_by_direct_absorption_percent": 9.4}, "ground_state": {"method": "r²SCAN", "program": "dft", "energy_above_hull_meV_per_atom": 74, "magnetic_order": "ferrimagnetic"}, "notes_on_the_results": {"notes": ["Every transition is moved up by 1.81 eV, which makes the least direct gap 2.50 eV, as in HSE06. The band gap in HSE06 is 2.22 eV, and without a phonon or the flip of a spin nothing is absorbed between the two.", "The transition across r²SCAN's least direct gap, at the zone-boundary point k = (0, 0, 1.5), is forbidden or nearly so: its Kane energy 2|p|²/m is under 0.01 eV. The first transition at that point whose mean Kane energy is 1 eV or more lies 2.59 eV higher.", "Some polarisation reaches 1 per μm at 2.55 eV, and at 2.68 eV all of them do, a spread of 0.13 eV. By axis, it is first reached at 2.56 eV across c and 2.68 eV along c.", "Up to 9 eV, the mean ε₂, smoothed by 0.1 eV, has 5 peaks, of which the lowest in energy and the most prominent are 0.81 at 2.7 eV, 8.2 at 5.2 eV, 8.3 at 6.3 eV and 6.0 at 8.3 eV.", "The mean index rises by 0.2274 from 656 to 486 nm, for an Abbe number of 6.9, which doesn't count, since the crystal absorbs at or near those wavelengths.", "Sunlight (AM1.5G) offers 10.3 mA/cm² above the band gap of 2.22 eV, of which a film 500 nm thick on a mirror, with no reflection at its front, absorbs 5.4 by direct transitions. With only the radiative loss of a perfect absorber with that gap, a film's efficiency would be 9.4%. That is as uncertain as the absorption near the edge.", "The shift exceeds the gap that it corrects, so the strength of the absorption near the edge is uncertain. Where that absorption is strong, the index is uncertain too, even at long wavelengths. In a magnet one shift for all transitions is crude, and those within an ion's own shell, which colour many such crystals, are missing. With uranium and Np, spin–orbit coupling could lower the edge by anything from almost nothing to about 1.2 eV, and no value from this spectrum is corrected for that. If p, d or f levels of uranium and Np form a band edge, spin–orbit coupling mixes them, which can brighten a weak or forbidden transition, though not one that parity forbids, and can shrink the spread between polarisations. r²SCAN misplaces the f levels of uranium and Np, so the transitions from or to them are unreliable.", "The order of its spins splits polarisations that the given structure makes alike, so the spread of the onsets is unsure, and the birefringence may owe something to that order."]}, "run_times": {"this_property": ["HSE06 single point with band energies, 2 runs (15 atoms, 3×3×3 k-mesh, bands at 5 k-points, spin-polarised): 3.2 to 4.2 min each on 16 vCPUs (Intel Xeon).", "PBEsol+U single point, 2 runs (15 atoms, 16 k-points, spin-polarised): 12 to 17 s each on 4 vCPUs (AMD EPYC).", "PBEsol+U search for the lowest filling of the orbitals (15 atoms, 16 k-points, spin-polarised, light settings): 23 s on 4 vCPUs (AMD EPYC).", "r²SCAN single point with independent-particle optics, 2 runs (15 atoms, 196 k-points, spin-polarised): 85 s (1 k-point for the optics, 69 empty bands) and 14 min (98 empty bands, k·p interpolation between the k-points) on 16 vCPUs (Intel Xeon).", "Together these used 6.2 vCPU-hours."]}}